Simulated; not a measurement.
{"formula": "Co2Sn3Te3", "space_group": "R-3", "property": "effective masses", "method": {"name": "r²SCAN without spin–orbit coupling or phonons, as the bare bands' conductivity masses, averaged over each edge's carriers at 300 K", "program": "The DFT code and BoltzTraP2 26.3.1", "known_error": "We have no test on the edges of a gap that may lie between d levels, whose masses depend strongly on the functional."}, "notes": ["A carrier's mass is the harmonic mean over directions.", "The distance to the next band is the least at one k-point, among the states within 0.1 eV of the edge.", "Spin–orbit coupling on its heavy atoms can change the masses markedly.", "Coordinates of k are in the reciprocal axes of the conventional cell."], "caution": "Some of these results are doubtful; see the notes after them.", "structure": {"cell": {"a": 12.929, "c": 15.806}, "sites": [["Co", "6c", 0, 0, 0.2478], ["Co", "18f", 0.0007, 0.4986, 0.7538], ["Sn", "18f", 0.0047, 0.1635, 0.661], ["Sn", "18f", 0.0508, 0.2687, 0.9483], ["Te", "18f", 0.0115, 0.8376, 0.8341], ["Te", "18f", 0.0558, 0.4505, 0.1049]], "relaxed_in": "r²SCAN", "starting_structure": "a calculated one from the Materials Project"}, "values": {"electron_mass_mₑ": 1.4, "electron_masses_by_direction_mₑ": {"in the ab plane": 1.5, "along c": 1.2}, "electron_density_of_states_mass_mₑ": 5.1, "effective_density_of_conduction_states_at_300_K_per_cm3": 2.9e+20, "conduction_bottom_at": "near k = (0.11, −0.02, 0.05)", "distance_to_the_next_conduction_band_eV": 0.0, "hole_mass_mₑ": 0.23, "hole_masses_by_direction_mₑ": {"in the ab plane": 0.23, "along c": 0.22}, "hole_density_of_states_mass_mₑ": 0.21, "effective_density_of_valence_states_at_300_K_per_cm3": 2.4e+18, "valence_top_at": "Γ", "distance_to_the_next_valence_band_eV": 0.38}, "ground_state": {"method": "r²SCAN", "program": "dft", "energy_above_hull_meV_per_atom": 0, "magnetic_order": "none"}, "notes_on_the_results": {"notes": ["HSE06 puts the conduction bottom near k = (0.19, 0.22, 0.66), so the electrons' masses may differ from these.", "The remaining notes are on the crystal's structure and ground state.", "Without spin–orbit coupling, a narrow gap in r²SCAN of a compound of Sb, Te, Hg or Tl can be too wide as well as too narrow."]}, "run_times": {"this_property": ["r²SCAN single point with band energies, 7 runs (32 atoms, 32 k-points): from 17 s (bands at 1 k-point) to 2.3 min (bands at 254 k-points) on 16 vCPUs (AMD EPYC), summing to 11 min.", "BoltzTraP2, band interpolation and Boltzmann transport (32 atoms, 16 bands, 632 irreducible k-points): 10 s on 4 vCPUs (Intel Xeon).", "Together these used 3.0 vCPU-hours."]}}